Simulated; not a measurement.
{"material": "amorphous Hf₀.₆Ta₀.₄O₁.₃₄N₀.₅₇ on Si", "family": "amorphous insulators on silicon, germanium and other cubic channels", "design": {"channel": "Si", "host": "Hf", "guest": "Ta", "share": 0.4, "nitrogen": 0.3}, "what": "one periodic stack of amorphous Hf₀.₆Ta₀.₄O₁.₃₄N₀.₅₇ and Si(001), with two interfaces", "formula": "Hf24Ta16N28O62Si88", "method": "A stack is periodic, with two abrupt interfaces on Si(001), and has no native oxide, interlayer, hydrogen or fixed charge. The insulator has just enough extra anions to take the electrons of the faces' cut bonds. The insulator was melted and quenched between the faces by the learned potential PET-MAD, with every mass set to 25 u, under restraints that keep the channel whole, its back bonds free of anions, the anions apart and the film unpolarised. Then r²SCAN relaxed it for up to about eight steps at one k-point, with the channel's inner planes held, and lined up the two sides by the potentials at their atoms. The insulator's edges are medians over 6 cells of the glass alone, which PET-MAD quenched and r²SCAN relaxed. They are from PBE0 with 1/ε∞ of exact exchange, in one snapshot of PET-MAD's zero-point and 300 K vibrations. The channel's edges are HSE06's at r²SCAN's lattice, with the valence edge raised as spin–orbit coupling raises r²SCAN's. The code is our DFT code, but for the channel's lattice and spin–orbit shift and the glass's ε∞, which are VASP's.", "check_against_measurements": {"summary": "This method failed its check, against internal photoemission from one group on 12 channels and photoemission from seven groups on silicon. Between channels, a change in the insulator's conduction edge over the channel's valence edge was 0.68 eV off (root mean square), where 0.5 was allowed and predicting no change gives 0.70. A change of insulator was 0.69 eV off for electrons, against 0.64, and 0.87 for holes, against 0.92. Without silica, both were about twice as far off as predicting no change. Against internal photoemission, the conduction edges of insulators other than silica lay 0.5 eV too low on silicon, on average, and 0.5 eV too high on germanium. Barriers for holes were 0.7 eV too high on average, and Al₂O₃'s and HfO₂'s on silicon 0.9 to 2.3 eV too high. Nine of the alloy channels weren't compared, SiGe among them. The channel's gap, which the barrier for electrons subtracts, is unchecked, as are the density, the permittivity and the bonds.", "properties": {}}, "caveats": ["The potential feels no long-range field, and it sets where the ions near the interface end up, and so the interface's dipole. Melting eight pairs again in r²SCAN moved their mean barriers by up to 0.7 eV, and the standard errors leave that out.", "A stack has a gap if r²SCAN gives it over 0.3 eV at its one k-point. The others are averaged in, and the mean is unsound if they are the majority.", "By our own rule, a cell is partly crystallised if its cations' strongest Bragg peak is over half a perfect crystal's. Glassy ones have 0.15 to 0.4 of it, and some lie between.", "The hybrid's gaps of these glasses can miss those of real films by about 2 eV either way. Silica's is 9.9 eV against a measured 8.9 (Afanas'ev and Stesmans, 2000)."], "against_photoemission": "This very pair wasn't compared. In the check's HfO₂ on Si, the insulator's conduction edge over the channel's valence edge is 0.65 eV below the median of 3 series of measurements (whose values span 0.1 eV), and the barrier for holes is 1.12 eV above the median of 6 series of measurements (whose values span 0.6 eV). In the check's Hf₀.₇Si₀.₃O₂ on Si, the insulator's conduction edge over the channel's valence edge is 0.37 eV below the median of 2 series of measurements (whose values span 0.5 eV), and the barrier for holes is 1.20 eV above the median of 2 series of measurements (whose values span 0.6 eV). In the check's Hf₀.₉Si₀.₁O₂ on Si, the insulator's conduction edge over the channel's valence edge is 0.25 eV below one group's measured value, and the barrier for holes is 0.63 eV above one group's measured value. Nitrogen moves the valence edge, and this design may miss by another amount.", "this_stack": {"electron_barrier_ev": 0.174, "hole_barrier_ev": 2.817, "r2scan_gap_at_one_k_point_ev": 0.732}, "mean_of_all_stacks": {"electron_barrier_ev": 0.429, "hole_barrier_ev": 2.562, "percent_with_a_gap": 100.0}, "partly_crystallised": false, "strongest_bragg_peak_of_the_cations": 0.342, "mean_atom_of_the_channel_faces": {"bonds_to_insulator_anions": 1.938, "bonds_to_insulator_cations": 0.0, "bonds_along_the_face": 0.0, "share_with_under_four_bonds": 0.062}, "largest_force_left_ev_angstrom": 0.04, "quench_ps": 14.1, "structure_from_learned_potential": {"lattice_angstrom": [[10.88, 0.0, 0.0], [0.0, 10.88, 0.0], [0.0, 0.0, 31.179]], "sites_fractional": [["Si", 0.9724, 0.9809, 0.4434], ["Si", 0.2454, 0.2651, 0.435], ["Si", 0.9808, 0.4838, 0.4348], ["Si", 0.2609, 0.7808, 0.4316], ["Si", 0.4514, 0.9946, 0.4367], ["Si", 0.7593, 0.2847, 0.4381], ["Si", 0.4663, 0.4671, 0.4406], ["Si", 0.7754, 0.7899, 0.4252], ["Si", 0.1213, 0.3817, 0.3899], ["Si", 0.352, 0.1242, 0.3894], ["Si", 0.1157, 0.8883, 0.3925], ["Si", 0.3718, 0.6243, 0.3962], ["Si", 0.6166, 0.3798, 0.3931], ["Si", 0.8703, 0.1289, 0.3987], ["Si", 0.6082, 0.8872, 0.3951], ["Si", 0.8736, 0.6269, 0.3922], ["Si", 0.9965, 0.2461, 0.3503], ["Si", 0.2411, 0.9967, 0.346], ["Si", 0.0016, 0.7522, 0.3494], ["Si", 0.2516, 0.504, 0.3488], ["Si", 0.4957, 0.2471, 0.3499], ["Si", 0.7492, 0.0044, 0.3517], ["Si", 0.4997, 0.7468, 0.3509], ["Si", 0.7464, 0.5004, 0.3493], ["Si", 0.125, 0.125, 0.3053], ["Si", 0.375, 0.375, 0.3053], ["Si", 0.125, 0.625, 0.3053], ["Si", 0.375, 0.875, 0.3053], ["Si", 0.625, 0.125, 0.3053], ["Si", 0.875, 0.375, 0.3053], ["Si", 0.625, 0.625, 0.3053], ["Si", 0.875, 0.875, 0.3053], ["Si", 0.0, 0.0, 0.2617], ["Si", 0.25, 0.25, 0.2617], ["Si", 0.0, 0.5, 0.2617], ["Si", 0.25, 0.75, 0.2617], ["Si", 0.5, 0.0, 0.2617], ["Si", 0.75, 0.25, 0.2617], ["Si", 0.5, 0.5, 0.2617], ["Si", 0.75, 0.75, 0.2617], ["Si", 0.125, 0.375, 0.2181], ["Si", 0.375, 0.125, 0.2181], ["Si", 0.125, 0.875, 0.2181], ["Si", 0.375, 0.625, 0.2181], ["Si", 0.625, 0.375, 0.2181], ["Si", 0.875, 0.125, 0.2181], ["Si", 0.625, 0.875, 0.2181], ["Si", 0.875, 0.625, 0.2181], ["Si", 0.0, 0.25, 0.1745], ["Si", 0.25, 0.0, 0.1745], ["Si", 0.0, 0.75, 0.1745], ["Si", 0.25, 0.5, 0.1745], ["Si", 0.5, 0.25, 0.1745], ["Si", 0.75, 0.0, 0.1745], ["Si", 0.5, 0.75, 0.1745], ["Si", 0.75, 0.5, 0.1745], ["Si", 0.125, 0.125, 0.1308], ["Si", 0.375, 0.375, 0.1308], ["Si", 0.125, 0.625, 0.1308], ["Si", 0.375, 0.875, 0.1308], ["Si", 0.625, 0.125, 0.1308], ["Si", 0.875, 0.375, 0.1308], ["Si", 0.625, 0.625, 0.1308], ["Si", 0.875, 0.875, 0.1308], ["Si", 0.0014, 0.9972, 0.0896], ["Si", 0.2513, 0.2493, 0.0869], ["Si", 0.0008, 0.5008, 0.0842], ["Si", 0.2576, 0.7429, 0.0846], ["Si", 0.5099, 0.99, 0.0844], ["Si", 0.752, 0.2497, 0.0871], ["Si", 0.4932, 0.5087, 0.0896], ["Si", 0.7508, 0.7488, 0.0856], ["Si", 0.1273, 0.3716, 0.0402], ["Si", 0.381, 0.1203, 0.0458], ["Si", 0.1231, 0.8705, 0.047], ["Si", 0.3904, 0.6221, 0.0362], ["Si", 0.617, 0.3838, 0.0503], ["Si", 0.8849, 0.1231, 0.0456], ["Si", 0.6367, 0.8646, 0.035], ["Si", 0.8773, 0.6311, 0.0402], ["Si", 0.0322, 0.2143, 0.998], ["Si", 0.2346, 0.01, 0.0061], ["Si", 0.9904, 0.7787, 0.9958], ["Si", 0.2816, 0.4642, 0.9975], ["Si", 0.4885, 0.2688, 0.006], ["Si", 0.7936, 0.9819, 0.9978], ["Si", 0.5406, 0.7161, 0.9838], ["Si", 0.7259, 0.5127, 0.004], ["N", 0.8816, 0.536, 0.7884], ["N", 0.3551, 0.3623, 0.8825], ["Hf", 0.3325, 0.8647, 0.9152], ["O", 0.252, 0.0919, 0.7758], ["Hf", 0.4459, 0.147, 0.5953], ["Hf", 0.3197, 0.5065, 0.7581], ["O", 0.6605, 0.9558, 0.8711], ["N", 0.9216, 0.9113, 0.9757], ["N", 0.214, 0.4811, 0.5438], ["N", 0.1134, 0.8348, 0.5576], ["Hf", 0.6098, 0.431, 0.6351], ["Ta", 0.8911, 0.7153, 0.7779], ["N", 0.3148, 0.1342, 0.6498], ["Hf", 0.909, 0.1671, 0.772], ["Ta", 0.8182, 0.9866, 0.8498], ["O", 0.1502, 0.6874, 0.6405], ["Hf", 0.3752, 0.6052, 0.6567], ["O", 0.9517, 0.2384, 0.9533], ["N", 0.249, 0.6934, 0.8818], ["Hf", 0.0147, 0.0218, 0.9262], ["N", 0.7456, 0.6633, 0.7375], ["O", 0.4186, 0.4647, 0.7], ["Ta", 0.3909, 0.5065, 0.5452], ["N", 0.8844, 0.1168, 0.8875], ["Ta", 0.2457, 0.5046, 0.8888], ["O", 0.7772, 0.1118, 0.8097], ["N", 0.4815, 0.1492, 0.8176], ["N", 0.6914, 0.266, 0.4877], ["O", 0.0225, 0.6869, 0.825], ["Hf", 0.7196, 0.9585, 0.6068], ["Hf", 0.6646, 0.161, 0.6874], ["O", 0.8211, 0.376, 0.8921], ["O", 0.8198, 0.0824, 0.56], ["O", 0.2626, 0.4508, 0.6412], ["O", 0.122, 0.4808, 0.7506], ["O", 0.0472, 0.7042, 0.9551], ["O", 0.2661, 0.3078, 0.7308], ["Ta", 0.324, 0.3041, 0.6731], ["Hf", 0.0468, 0.4935, 0.8142], ["O", 0.2426, 0.5122, 0.9502], ["O", 0.1751, 0.717, 0.4673], ["N", 0.4833, 0.1454, 0.7201], ["Hf", 0.9953, 0.9991, 0.5508], ["O", 0.3704, 0.9997, 0.57], ["Hf", 0.7425, 0.231, 0.9353], ["O", 0.4834, 0.2994, 0.6394], ["O", 0.6021, 0.8553, 0.5741], ["O", 0.9952, 0.483, 0.6651], ["N", 0.1455, 0.1141, 0.9764], ["O", 0.9164, 0.2933, 0.523], ["O", 0.651, 0.3891, 0.7932], ["O", 0.7368, 0.0619, 0.9588], ["O", 0.4019, 0.2989, 0.5543], ["O", 0.3634, 0.8786, 0.4516], ["O", 0.8696, 0.3862, 0.4422], ["Ta", 0.7635, 0.2458, 0.5447], ["Ta", 0.1456, 0.7801, 0.6956], ["Hf", 0.4253, 0.8302, 0.5759], ["O", 0.3035, 0.9124, 0.9755], ["O", 0.6101, 0.5053, 0.8757], ["O", 0.5805, 0.6083, 0.6635], ["Ta", 0.6495, 0.7434, 0.6953], ["O", 0.8147, 0.8414, 0.8071], ["Hf", 0.5356, 0.3554, 0.8449], ["O", 0.7757, 0.4168, 0.9657], ["O", 0.683, 0.3513, 0.6878], ["O", 0.0061, 0.0229, 0.8046], ["N", 0.1762, 0.2577, 0.4837], ["O", 0.8592, 0.6376, 0.8966], ["Hf", 0.8812, 0.9568, 0.6943], ["N", 0.7572, 0.8397, 0.6616], ["O", 0.0819, 0.0752, 0.5981], ["Ta", 0.1258, 0.979, 0.7644], ["O", 0.04, 0.5049, 0.4833], ["N", 0.6136, 0.2231, 0.8848], ["O", 0.1351, 0.1791, 0.8941], ["O", 0.3985, 0.7836, 0.637], ["Hf", 0.2942, 0.2146, 0.9217], ["O", 0.4796, 0.0881, 0.4759], ["Ta", 0.3917, 0.1987, 0.7703], ["N", 0.0096, 0.611, 0.573], ["Ta", 0.0443, 0.3777, 0.7081], ["O", 0.0702, 0.3264, 0.581], ["N", 0.8976, 0.3265, 0.7328], ["O", 0.3854, 0.3311, 0.4441], ["Ta", 0.3151, 0.7384, 0.8236], ["N", 0.6496, 0.6077, 0.9673], ["O", 0.3634, 0.3353, 0.9816], ["Hf", 0.7544, 0.4617, 0.7507], ["O", 0.7166, 0.3673, 0.5883], ["N", 0.0273, 0.0736, 0.7209], ["O", 0.992, 0.297, 0.8158], ["O", 0.1262, 0.2653, 0.6686], ["O", 0.4105, 0.3705, 0.7901], ["N", 0.2348, 0.9297, 0.7003], ["Ta", 0.086, 0.359, 0.5193], ["N", 0.0066, 0.804, 0.7355], ["Hf", 0.9837, 0.2833, 0.8813], ["Ta", 0.5309, 0.0767, 0.8704], ["O", 0.2681, 0.6549, 0.7106], ["O", 0.0316, 0.8911, 0.655], ["O", 0.473, 0.768, 0.9413], ["O", 0.4683, 0.5233, 0.6017], ["O", 0.8135, 0.0806, 0.6505], ["N", 0.5653, 0.049, 0.6412], ["O", 0.5263, 0.8544, 0.7131], ["O", 0.1442, 0.9011, 0.9058], ["O", 0.0277, 0.029, 0.489], ["Hf", 0.0974, 0.4805, 0.6089], ["N", 0.3514, 0.6826, 0.5412], ["O", 0.7719, 0.0733, 0.7298], ["O", 0.5935, 0.1667, 0.5552], ["O", 0.2115, 0.8339, 0.7888], ["N", 0.8673, 0.8722, 0.4539], ["N", 0.4892, 0.4683, 0.4951], ["Hf", 0.0366, 0.734, 0.8919], ["O", 0.9294, 0.8819, 0.8837], ["O", 0.4078, 0.8587, 0.8501], ["N", 0.3875, 0.0606, 0.907], ["O", 0.4149, 0.6476, 0.7845], ["O", 0.2364, 0.5415, 0.8183], ["N", 0.0789, 0.4601, 0.8796], ["Hf", 0.502, 0.2544, 0.5017], ["Ta", 0.7415, 0.5289, 0.9133], ["Hf", 0.16, 0.6631, 0.5264], ["O", 0.8823, 0.872, 0.5834], ["Hf", 0.134, 0.0735, 0.6585], ["O", 0.5833, 0.2446, 0.9681], ["Ta", 0.0185, 0.7659, 0.6006], ["Hf", 0.4264, 0.99, 0.6848]]}, "structure_after_r2scan": {"lattice_angstrom": [[10.88, 0.0, 0.0], [0.0, 10.88, 0.0], [0.0, 0.0, 31.179]], "sites_fractional": [["Si", 0.9747, 0.9792, 0.4433], ["Si", 0.248, 0.2645, 0.4346], ["Si", 0.9804, 0.4842, 0.4347], ["Si", 0.2634, 0.7795, 0.4311], ["Si", 0.4522, 0.9927, 0.4362], ["Si", 0.7618, 0.2844, 0.4375], ["Si", 0.4675, 0.4671, 0.4401], ["Si", 0.777, 0.7917, 0.4267], ["Si", 0.1217, 0.3817, 0.3904], ["Si", 0.3523, 0.1223, 0.3895], ["Si", 0.1165, 0.8865, 0.3929], ["Si", 0.3729, 0.6238, 0.3958], ["Si", 0.6176, 0.3798, 0.393], ["Si", 0.8721, 0.1282, 0.3993], ["Si", 0.6095, 0.8869, 0.3956], ["Si", 0.8737, 0.6287, 0.3927], ["Si", 0.9967, 0.2462, 0.3503], ["Si", 0.2409, 0.9956, 0.3459], ["Si", 0.0019, 0.7522, 0.3491], ["Si", 0.2513, 0.5036, 0.3486], ["Si", 0.4953, 0.2467, 0.3498], ["Si", 0.7501, 0.0043, 0.3517], ["Si", 0.5005, 0.7475, 0.3506], ["Si", 0.7479, 0.5009, 0.3492], ["Si", 0.125, 0.125, 0.3053], ["Si", 0.375, 0.375, 0.3053], ["Si", 0.125, 0.625, 0.3053], ["Si", 0.375, 0.875, 0.3053], ["Si", 0.625, 0.125, 0.3053], ["Si", 0.875, 0.375, 0.3053], ["Si", 0.625, 0.625, 0.3053], ["Si", 0.875, 0.875, 0.3053], ["Si", 0.0, 0.0, 0.2617], ["Si", 0.25, 0.25, 0.2617], ["Si", 0.0, 0.5, 0.2617], ["Si", 0.25, 0.75, 0.2617], ["Si", 0.5, 0.0, 0.2617], ["Si", 0.75, 0.25, 0.2617], ["Si", 0.5, 0.5, 0.2617], ["Si", 0.75, 0.75, 0.2617], ["Si", 0.125, 0.375, 0.2181], ["Si", 0.375, 0.125, 0.2181], ["Si", 0.125, 0.875, 0.2181], ["Si", 0.375, 0.625, 0.2181], ["Si", 0.625, 0.375, 0.2181], ["Si", 0.875, 0.125, 0.2181], ["Si", 0.625, 0.875, 0.2181], ["Si", 0.875, 0.625, 0.2181], ["Si", 0.0, 0.25, 0.1745], ["Si", 0.25, 0.0, 0.1745], ["Si", 0.0, 0.75, 0.1745], ["Si", 0.25, 0.5, 0.1745], ["Si", 0.5, 0.25, 0.1745], ["Si", 0.75, 0.0, 0.1745], ["Si", 0.5, 0.75, 0.1745], ["Si", 0.75, 0.5, 0.1745], ["Si", 0.125, 0.125, 0.1308], ["Si", 0.375, 0.375, 0.1308], ["Si", 0.125, 0.625, 0.1308], ["Si", 0.375, 0.875, 0.1308], ["Si", 0.625, 0.125, 0.1308], ["Si", 0.875, 0.375, 0.1308], ["Si", 0.625, 0.625, 0.1308], ["Si", 0.875, 0.875, 0.1308], ["Si", 0.0026, 0.9956, 0.0898], ["Si", 0.2525, 0.249, 0.087], ["Si", 0.0022, 0.4998, 0.0846], ["Si", 0.2591, 0.7414, 0.0849], ["Si", 0.5112, 0.989, 0.0848], ["Si", 0.7531, 0.2486, 0.0876], ["Si", 0.4944, 0.5071, 0.0896], ["Si", 0.7518, 0.7475, 0.0855], ["Si", 0.1275, 0.3709, 0.04], ["Si", 0.3827, 0.1195, 0.0462], ["Si", 0.1247, 0.8677, 0.0473], ["Si", 0.3915, 0.6205, 0.0357], ["Si", 0.6195, 0.3819, 0.0507], ["Si", 0.8845, 0.1226, 0.046], ["Si", 0.6373, 0.8644, 0.0348], ["Si", 0.8791, 0.6283, 0.0402], ["Si", 0.0329, 0.2119, 0.999], ["Si", 0.2361, 0.009, 0.0077], ["Si", 0.9919, 0.7764, 0.9967], ["Si", 0.2825, 0.4629, 0.9978], ["Si", 0.4915, 0.2673, 0.0068], ["Si", 0.7955, 0.9817, 0.9988], ["Si", 0.5437, 0.7138, 0.985], ["Si", 0.727, 0.5107, 0.0048], ["N", 0.8871, 0.5356, 0.7895], ["N", 0.3634, 0.3618, 0.8817], ["Hf", 0.338, 0.8668, 0.9171], ["O", 0.2571, 0.0942, 0.7754], ["Hf", 0.4518, 0.1421, 0.5941], ["Hf", 0.3279, 0.5112, 0.7589], ["O", 0.6692, 0.9526, 0.8713], ["N", 0.9223, 0.9086, 0.977], ["N", 0.2164, 0.4754, 0.5447], ["N", 0.1182, 0.8297, 0.5573], ["Hf", 0.6205, 0.4289, 0.6333], ["Ta", 0.9028, 0.7152, 0.7779], ["N", 0.3235, 0.1305, 0.6491], ["Hf", 0.9161, 0.1664, 0.7727], ["Ta", 0.8266, 0.9843, 0.8499], ["O", 0.1574, 0.6853, 0.6405], ["Hf", 0.384, 0.601, 0.6568], ["O", 0.9535, 0.2361, 0.9537], ["N", 0.256, 0.6946, 0.8821], ["Hf", 0.018, 0.0174, 0.9285], ["N", 0.7594, 0.663, 0.7362], ["O", 0.4245, 0.4605, 0.7004], ["Ta", 0.3933, 0.5015, 0.5457], ["N", 0.8945, 0.1125, 0.8873], ["Ta", 0.2525, 0.5036, 0.8879], ["O", 0.7835, 0.1073, 0.809], ["N", 0.4854, 0.1458, 0.8165], ["N", 0.6933, 0.262, 0.4874], ["O", 0.0295, 0.6842, 0.8247], ["Hf", 0.7242, 0.9534, 0.6047], ["Hf", 0.6695, 0.1636, 0.6854], ["O", 0.8261, 0.3731, 0.8933], ["O", 0.8228, 0.0738, 0.559], ["O", 0.2737, 0.4463, 0.6402], ["O", 0.1324, 0.4812, 0.7512], ["O", 0.0505, 0.7034, 0.9556], ["O", 0.2641, 0.3032, 0.7286], ["Ta", 0.3334, 0.2998, 0.6722], ["Hf", 0.0526, 0.4889, 0.8138], ["O", 0.2465, 0.5075, 0.9494], ["O", 0.1808, 0.7136, 0.4675], ["N", 0.4891, 0.1473, 0.7186], ["Hf", 0.0006, 0.9935, 0.5496], ["O", 0.3756, 0.9935, 0.5707], ["Hf", 0.7428, 0.2305, 0.9362], ["O", 0.4976, 0.2943, 0.6396], ["O", 0.607, 0.8457, 0.5745], ["O", 0.0112, 0.4811, 0.6678], ["N", 0.1446, 0.1109, 0.9787], ["O", 0.9218, 0.2805, 0.5216], ["O", 0.6598, 0.3855, 0.7918], ["O", 0.7421, 0.0626, 0.9591], ["O", 0.4078, 0.2939, 0.5543], ["O", 0.3647, 0.8771, 0.4523], ["O", 0.869, 0.3883, 0.4446], ["Ta", 0.7679, 0.238, 0.5433], ["Ta", 0.1552, 0.7793, 0.6949], ["Hf", 0.4295, 0.8241, 0.5757], ["O", 0.3084, 0.9146, 0.9766], ["O", 0.6141, 0.4996, 0.8757], ["O", 0.5885, 0.6053, 0.6638], ["Ta", 0.6585, 0.7417, 0.6948], ["O", 0.8246, 0.8407, 0.8062], ["Hf", 0.543, 0.3514, 0.8443], ["O", 0.7752, 0.4138, 0.9662], ["O", 0.6955, 0.3521, 0.6864], ["O", 0.0143, 0.0215, 0.8041], ["N", 0.1817, 0.2567, 0.4841], ["O", 0.8645, 0.6338, 0.8971], ["Hf", 0.8855, 0.9632, 0.6922], ["N", 0.765, 0.8394, 0.6613], ["O", 0.0859, 0.0714, 0.5973], ["Ta", 0.1335, 0.9782, 0.7636], ["O", 0.0415, 0.5039, 0.4837], ["N", 0.6183, 0.2174, 0.8837], ["O", 0.1446, 0.1848, 0.8969], ["O", 0.4051, 0.7808, 0.6373], ["Hf", 0.3063, 0.2168, 0.9224], ["O", 0.4804, 0.0851, 0.4762], ["Ta", 0.3978, 0.1992, 0.7694], ["N", 0.0145, 0.6051, 0.5746], ["Ta", 0.0604, 0.3706, 0.7089], ["O", 0.0676, 0.324, 0.5806], ["N", 0.9109, 0.3256, 0.7335], ["O", 0.3881, 0.3301, 0.4442], ["Ta", 0.3259, 0.7418, 0.8252], ["N", 0.6531, 0.6062, 0.9681], ["O", 0.3659, 0.3345, 0.9825], ["Hf", 0.7652, 0.4603, 0.7504], ["O", 0.724, 0.3605, 0.5871], ["N", 0.0336, 0.0741, 0.7201], ["O", 0.9981, 0.2943, 0.8171], ["O", 0.1347, 0.2623, 0.6654], ["O", 0.4162, 0.3686, 0.7887], ["N", 0.2435, 0.9294, 0.7007], ["Ta", 0.0878, 0.3563, 0.5183], ["N", 0.0213, 0.8029, 0.7366], ["Hf", 0.9905, 0.282, 0.8833], ["Ta", 0.5361, 0.0703, 0.8691], ["O", 0.2809, 0.6546, 0.7105], ["O", 0.0391, 0.8882, 0.6553], ["O", 0.4758, 0.7668, 0.9425], ["O", 0.4773, 0.5179, 0.6015], ["O", 0.8182, 0.0806, 0.6485], ["N", 0.5724, 0.0448, 0.6407], ["O", 0.5379, 0.8544, 0.7138], ["O", 0.1487, 0.9, 0.9079], ["O", 0.0342, 0.027, 0.4888], ["Hf", 0.1035, 0.4729, 0.6093], ["N", 0.3519, 0.6766, 0.543], ["O", 0.7766, 0.0777, 0.7283], ["O", 0.599, 0.1604, 0.5545], ["O", 0.2218, 0.8374, 0.791], ["N", 0.8695, 0.8722, 0.4561], ["N", 0.4898, 0.4677, 0.4952], ["Hf", 0.0424, 0.7304, 0.8926], ["O", 0.9349, 0.8774, 0.8839], ["O", 0.4193, 0.862, 0.8513], ["N", 0.3958, 0.0605, 0.9073], ["O", 0.424, 0.6478, 0.7858], ["O", 0.2446, 0.5394, 0.8191], ["N", 0.0849, 0.4602, 0.8795], ["Hf", 0.504, 0.2524, 0.5001], ["Ta", 0.7453, 0.5263, 0.9136], ["Hf", 0.162, 0.6585, 0.5259], ["O", 0.8875, 0.8665, 0.5832], ["Hf", 0.1415, 0.0718, 0.6569], ["O", 0.58, 0.2418, 0.9668], ["Ta", 0.0245, 0.7615, 0.6005], ["Hf", 0.436, 0.9869, 0.6847]]}, "definitions": "The barrier for holes is the channel's valence edge less the insulator's, and that for electrons is the insulator's conduction edge less the channel's. By our own rule, the glass's valence edge passes over one filled level for every 20 anions, which in oxides usually puts it 0.2 to 0.7 eV under the highest, and with nitrogen can put it further. Its conduction edge passes over up to as many empty levels that are spread over fewer than ten atoms.", "run_times": ["r²SCAN and HSE06 on the channel's crystal in our DFT code (8 atoms): 26 s on 16 vCPUs (Intel Xeon).", "melt, quench and vibrations of the glass with PET-MAD, 6 runs (102 atoms): 3,361 to 5,894 s each on 4 vCPUs (AMD EPYC).", "r²SCAN relaxation of the glass in our DFT code, 6 runs (102 atoms): 476 to 1,378 s each on 16 vCPUs (Intel Xeon).", "levels of the glass in our DFT code, once with HSE06 and twice with dielectric-dependent PBE0, 6 runs (102 atoms): 443 to 1,097 s each on 16 vCPUs (AMD EPYC, Intel Xeon).", "melt and quench of the insulator on the channel with PET-MAD, 10 runs (218 atoms): 842 to 1,650 s each on 16 vCPUs (AMD EPYC, Intel Xeon).", "r²SCAN relaxation of the stack in our DFT code, 10 runs (218 atoms): 162 to 438 s each on 16 vCPUs (AMD EPYC, Intel Xeon)."]}